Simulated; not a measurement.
{"formula": "LaIrSbO6", "space_group": "P312", "property": "infrared spectrum", "method": {"name": "PBEsol+U (U = 2.5 eV on Ir), from the harmonic vibrations at Γ and the Born charges", "program": "dft", "known_error": "In our tests of r²SCAN on 200 measured infrared and Raman lines of 41 crystals, half of the frequencies were within 1.6% and nine in ten within 7%, soft ones worst, but no intensity was compared with a measurement; none of those tests was on a magnet or was in PBEsol+U."}, "notes": ["By symmetry, the optical modes are 3A1, seen in Raman spectra alone; 5A2, seen in infrared spectra alone; and 8E, seen in both Raman and infrared spectra.", "Only a few kinds of bond are examined in naming a mode's motion, so it may also stretch others.", "The magnetic order has less symmetry than the atoms, and the modes are averaged over its domains, so any splitting that it causes is left out.", "The lines are at their harmonic, transverse frequencies. Stability away from Γ wasn't calculated. Intensities are areas, averaged over directions and for a mole of the formula as it's written. A relative one has the largest as 100, and is null where symmetry forbids the line. Brackets give the direction of the field that is absorbed. Only the main shares of the kinetic energy are given.", "The values leave out spin–orbit coupling.", "The remaining notes are on the crystal's structure and ground state.", "The magnetic orders were compared without spin–orbit coupling, which is strong on Ir, and can change which is lowest.", "r²SCAN can choose the wrong magnetic order, or give one to a crystal that really has none."], "caution": "The crystal's structure or ground state is in some doubt; see the notes after the results.", "structure": {"cell": {"a": 5.294, "c": 5.181}, "sites": [["La", "1a", 0, 0, 0], ["Ir", "1d", "1/3", "2/3", 0.5], ["Sb", "1f", "2/3", "1/3", 0.5], ["O", "6l", -0.0009, 0.3649, 0.2903]], "relaxed_in": "r²SCAN", "starting_structure": "a calculated one, made by putting other elements into a structure from the Materials Project or the Crystallography Open Database and relaxing it with the learned potential PET-OMat"}, "values": {"infrared_active_lines": 13, "strongest_line_cm-1": 482, "its_intensity_km_per_mol": 2710, "total_intensity_km_per_mol": 6723, "highest_polar_longitudinal_frequency_cm-1": 664, "lines": [{"frequency_cm-1": 118, "symmetry": "A2 (∥ c)", "relative_intensity": 8, "raman_active": false, "kinetic_energy": "La 50%, Ir 28%, O 19%"}, {"frequency_cm-1": 121, "symmetry": "E (⊥ c)", "relative_intensity": 13, "raman_active": true, "kinetic_energy": "La 74%"}, {"frequency_cm-1": 168, "symmetry": "A2 (∥ c)", "relative_intensity": 0, "raman_active": false, "kinetic_energy": "Sb 54%, Ir 19%"}, {"frequency_cm-1": 218, "symmetry": "E (⊥ c)", "relative_intensity": 5, "raman_active": true, "kinetic_energy": "O 80%, Sb 16%"}, {"frequency_cm-1": 247, "symmetry": "A2 (∥ c)", "relative_intensity": 4, "raman_active": false, "kinetic_energy": "O 76%"}, {"frequency_cm-1": 268, "symmetry": "E (⊥ c)", "relative_intensity": 16, "raman_active": true, "kinetic_energy": "O 74%, Sb 25%"}, {"frequency_cm-1": 281, "symmetry": "E (⊥ c)", "relative_intensity": 0, "raman_active": true, "kinetic_energy": "O 42%, Ir 34%, Sb 24%"}, {"frequency_cm-1": 298, "symmetry": "A1", "relative_intensity": null, "raman_active": true, "kinetic_energy": "O 100%"}, {"frequency_cm-1": 482, "symmetry": "E (⊥ c)", "relative_intensity": 100, "raman_active": true, "kinetic_energy": "O 88%", "motion": "stretches Ir–O"}, {"frequency_cm-1": 494, "symmetry": "E (⊥ c)", "relative_intensity": 39, "raman_active": true, "kinetic_energy": "O 96%", "motion": "stretches Sb–O"}, {"frequency_cm-1": 504, "symmetry": "A2 (∥ c)", "relative_intensity": 6, "raman_active": false, "kinetic_energy": "O 92%", "motion": "stretches Sb–O"}, {"frequency_cm-1": 550, "symmetry": "A2 (∥ c)", "relative_intensity": 51, "raman_active": false, "kinetic_energy": "O 82%", "motion": "stretches Ir–O"}, {"frequency_cm-1": 568, "symmetry": "E (⊥ c)", "relative_intensity": 3, "raman_active": true, "kinetic_energy": "O 99%", "motion": "stretches Ir–O"}, {"frequency_cm-1": 570, "symmetry": "A1", "relative_intensity": null, "raman_active": true, "kinetic_energy": "O 100%", "motion": "stretches Sb–O and Ir–O"}, {"frequency_cm-1": 602, "symmetry": "E (⊥ c)", "relative_intensity": 3, "raman_active": true, "kinetic_energy": "O 96%", "motion": "stretches Sb–O"}, {"frequency_cm-1": 665, "symmetry": "A1", "relative_intensity": null, "raman_active": true, "kinetic_energy": "O 100%", "motion": "stretches Ir–O"}]}, "ground_state": {"method": "r²SCAN", "program": "dft", "energy_above_hull_meV_per_atom": 61, "magnetic_order": "ferromagnetic", "kind_of_order_is_decided_in_this_method": false}, "notes_on_the_results": {"notes": ["In r²SCAN the gap is under 0.3 eV, so the crystal was relaxed again in PBEsol+U, with a U of 2.5 eV on Ir. These results are for that crystal, and the structure that is given is the one from which it began. The new cell is 1.0% smaller, and its gap on the k-mesh is 0.55 eV.", "The Born charges, as means over directions and each element's atoms, are 4.73 for La, 3.12 for Ir, 4.57 for Sb and −2.07 for O. A line's dipole needn't follow from the mean Born charges, since their principal values run from 2.24 to 3.56 for Ir, from 2.86 to 5.43 for Sb and from −3.07 to −0.94 for O.", "The remaining notes are on the crystal's structure and ground state.", "The magnetic order is undecided, since the lowest states are too close to rank with confidence.", "A distortion to a lower symmetry strains the crystal by up to 1.3% and shifts atoms by up to 0.04 Å, which is averaged out in the structure that is given.", "Without a U, the gap in r²SCAN of a compound with moments on an open d shell can be several times too narrow."]}, "run_times": {"this_property": ["PBEsol+U single point, 5 runs (9 atoms, spin-polarised): from 9 s (48 k-points, light settings) to 56 s (384 k-points) on 4 vCPUs (Intel Xeon), summing to 1.7 min.", "PBEsol+U search for the lowest filling of the orbitals, 2 runs (9 atoms, 3×3×3 k-mesh, spin-polarised, light settings): 10 to 46 s each on 4 vCPUs (Intel Xeon).", "PBEsol+U relaxation, 2 runs (9 atoms, spin-polarised): 22 s (300 k-points, 2 steps) and 27 s (144 k-points, 10 steps) on 16 vCPUs (Intel Xeon).", "PBEsol+U single point with band energies (9 atoms, 300 k-points, bands at 272 k-points, spin-polarised): 27 s on 16 vCPUs (Intel Xeon).", "PBEsol+U single point with band energies (9 atoms, 300 k-points, bands at 20 k-points, spin-polarised): 40 s on 4 vCPUs (Intel Xeon).", "PBEsol+U DFPT Γ-point phonons, permittivity and Born charges with their ground state (9 atoms, 300 k-points, further k-points of its own for the field's response, spin-polarised): 2.8 min on 16 vCPUs (Intel Xeon).", "Together these used 78 vCPU-minutes."]}}